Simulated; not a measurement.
{"formula": "Rb4Ca3F10", "space_group": "I4/mmm", "property": "effective masses", "method": {"name": "r²SCAN without spin–orbit coupling or phonons, as the bare bands' conductivity masses, averaged over each edge's carriers at 300 K", "program": "The DFT code and BoltzTraP2 26.3.1", "known_error": "We have no test on bands as narrow as its holes', whose masses depend strongly on the functional, and whose real carriers often hop as small polarons, while in our tests the electrons' masses of 12 semiconductors were 8% off HSE06's."}, "notes": ["A carrier's mass is the harmonic mean over directions.", "The distance to the next band is the least at one k-point, among the states within 0.1 eV of the edge.", "Values are capped at 50 mₑ. A heavier mass is only rough, and the interpolation's noise can make it far too light.", "Coordinates of k are in the reciprocal axes of the conventional cell.", "The remaining notes are on the crystal's structure and ground state.", "The gap of a halide in r²SCAN is typically 25 to 35% too narrow, by our tests."], "structure": {"cell": {"a": 4.441, "c": 31.756}, "sites": [["Rb", "4e", 0, 0, 0.2961], ["Rb", "4e", 0, 0, 0.4306], ["Ca", "2a", 0, 0, 0], ["Ca", "4e", 0, 0, 0.1406], ["F", "4c", 0, 0.5, 0], ["F", "4e", 0, 0, 0.0701], ["F", "4e", 0, 0, 0.2106], ["F", "8g", 0, 0.5, 0.1394]], "relaxed_in": "r²SCAN", "starting_structure": "a calculated one from the Alexandria database"}, "values": {"electron_mass_mₑ": 0.62, "electron_masses_by_direction_mₑ": {"in the ab plane": 0.53, "along c": 0.96}, "electron_density_of_states_mass_mₑ": 0.61, "effective_density_of_conduction_states_at_300_K_per_cm3": 1.2e+19, "conduction_bottom_at": "Γ", "distance_to_the_next_conduction_band_eV": 0.48, "hole_mass_mₑ": 15, "hole_masses_by_direction_mₑ": {"in the ab plane": 11, "along c": "over 50"}, "hole_density_of_states_mass_mₑ": 15, "effective_density_of_valence_states_at_300_K_per_cm3": 1.5e+21, "valence_top_at": "zone-boundary point k = (0.5, 0.5, 0)", "distance_to_the_next_valence_band_eV": 0.0}, "ground_state": {"method": "r²SCAN", "program": "dft", "energy_above_hull_meV_per_atom": 3, "magnetic_order": "none"}, "notes_on_the_results": {"notes": ["Holes, whose edge lies at the zone-boundary point k = (0.5, 0.5, 0): 10.6 mₑ in the ab plane and 230 along c, with a harmonic mean of 15.5. Their density-of-states mass, with all bands and valleys, is 15.1 mₑ. At the edge's own wavevector, the next band lies 0.01 eV lower. Among the states within 0.1 eV of the edge, that vertical distance falls to zero."]}, "run_times": {"this_property": ["r²SCAN single point with band energies (17 atoms, 25 k-points, bands at 30 k-points): 27 s on 4 vCPUs (Intel Xeon).", "r²SCAN single point with band energies, 4 runs (17 atoms, 25 k-points): from 11 s (bands at 55 k-points) to 44 s (bands at 320 k-points) on 16 vCPUs (Intel Xeon), summing to 1.7 min.", "BoltzTraP2, band interpolation and Boltzmann transport (17 atoms, 14 bands, 158 irreducible k-points): 7 s on 4 vCPUs (AMD EPYC).", "Together these used 29 vCPU-minutes."]}}